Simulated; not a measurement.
{"material": "amorphous SiO₂/largely crystalline HfO₂ with an oxide layer of 75% Sr and 25% Sn", "family": "dipole layers between amorphous silica and largely crystalline hafnia", "design": {"dopant": "Sr", "codopant": "Sn", "share": 25}, "added_cations_1e14_per_cm2": {"Sn": 1.81, "Sr": 5.44}, "method": "Learned potentials made this structure. NEP89 quenched the two films, and PET-MAD relaxed them, and then, with every mass set to 25 u, melted the middle of the stack at 5000 K, held it at 3200 K for 4.5 ps, cooled it to 1400 K in 9 ps and then to 100 K, and relaxed it. r²SCAN at 500 eV (PAW, Γ point, dipole correction) then relaxed it for up to 12 steps, towards 0.12 eV/Å. Atoms tagged 0 stayed where the potentials put them, and those tagged 2 moved as one body. The undoped stacks' and crystalline oxides' values were calculated beforehand in the DFT code, with the same PAW files. A threshold shift is the vacuum step of a blank, which is the same stack with a layer of HfO₂, less this stack's.", "check_against_measurements": "This method missed its check: for six elements, differences between mean shifts were 0.32 V off, where 0.25 was allowed and predicting no change gives 0.44. That supports a large change's direction, and not its size. The other quantities are unchecked. No measured shift was compared for Sn. Measured with Sr alone, in other stacks: the most negative of five caps of unknown dose (Kirsch et al., Applied Physics Letters, 2008), whose shifts were 0.25 to 0.6 V in size (Sivasubramani et al., VLSI Symposium 2007).", "limits": "There is no silicon channel, gate metal or fixed charge, and the layer was put at the interface by hand. The potentials have no explicit long-range electrostatics. PET-MAD's energies favour large dipoles more than r²SCAN's do, so it probably exaggerates differences between layers. The slab's free faces can set its gap. The melt's height is fixed by an assumed volume for each oxide, which the added thickness mostly repeats.", "note": "This is one small glass. Its step scatters from glass to glass by 0.6 to 1.2 V, depending on the layer, so only the mean of many is a prediction. A state's shares are as the DFT code divides it among the atoms, and another division would give other shares.", "zero_of_the_shifts": "The blank only adds HfO₂ to HfO₂, which should shift nothing, yet its vacuum step lies 0.26 ± 0.05 V from that of the stack with no layer, for an unknown cause. So the zero of these shifts is unsure by about that much, and those from the blank were mostly more negative than the measured ones.", "threshold_shift_of_all_cells_V": {"mean": -0.89, "standard_error": 0.088, "cells": 121, "mean_from_the_stack_with_no_layer": -0.623}, "r2SCAN": {"vacuum_step_hafnia_less_silica_eV": 0.239, "slab_gap_eV": 3.023, "highest_filled_state_shares": {"O": 0.95, "Si": 0.0, "Hf": 0.05, "Sr": 0.0, "Sn": 0.0}, "lowest_empty_state_shares": {"O": 0.59, "Si": 0.06, "Hf": 0.02, "Sr": 0.05, "Sn": 0.28}, "threshold_shift_V": -2.08, "largest_force_left_eV_per_angstrom": 0.054, "dopants": {"Sn": {"effective_coordination_number": 5.4, "oxygen_bond_angstrom": 2.036, "share_of_its_oxygens_on_Si": 0.4, "share_of_its_oxygens_on_Hf": 0.5}, "Sr": {"effective_coordination_number": 5.79, "oxygen_bond_angstrom": 2.56, "share_of_its_oxygens_on_Si": 0.5, "share_of_its_oxygens_on_Hf": 0.72}}, "Si_O_Si_bridges": 40, "oxygens_on_one_Si": 16, "O_O_bonds": 0}, "structure_from_the_learned_potentials": {"cell_angstrom": [10.5, 10.5, 29.0], "elements": "O Si O Si O O Si Si O Si O Si O O O O Si O O O O Si Si O O O Si O O O O O Si O O O O Si O O O O Si O O Si Si Si O O O Si O O Si O O O O O O Si Si O O O O O Si Si Si Si O Hf O O Hf O O O Hf Hf O O O Hf O Hf O Hf O O Hf O O O O Hf O O O O O Hf Hf O O Hf Hf O O Hf Hf O Hf O O Hf O O O O O O O O Hf O Hf O Hf O O O O O O Hf O O O Hf Hf Hf Sr O Sr O Sr O O Sn Sr O O O O O Sr O Sr Sn", "tags": "001110000111110001010111100110010101011101101011111100110110000000000011112222222112121111212222121111112121222222222121111222211122121211112111111111111111111111", "positions_angstrom": [[10.264, 2.8, 5.38], [2.263, 7.018, 6.925], [2.759, 10.322, 12.411], [9.059, 3.5, 14.009], [3.498, 6.859, 11.11], [3.798, 2.827, 8.169], [10.419, 5.594, 7.42], [8.931, 3.667, 5.889], [3.517, 6.931, 5.922], [3.318, 6.47, 12.703], [4.931, 1.32, 10.059], [3.68, 2.265, 9.68], [8.316, 4.431, 11.202], [9.623, 2.756, 12.632], [2.628, 7.058, 8.505], [5.298, 7.05, 7.745], [6.586, 6.3, 8.338], [3.083, 0.605, 15.151], [7.691, 7.498, 8.403], [8.899, 6.769, 10.556], [1.378, 5.684, 6.741], [0.528, 9.154, 18.898], [9.629, 9.077, 14.845], [9.359, 2.477, 9.941], [0.5, 0.174, 11.093], [4.754, 1.205, 6.228], [3.985, 2.627, 6.565], [6.347, 9.832, 10.973], [10.016, 10.111, 18.047], [5.816, 10.239, 8.199], [1.142, 0.468, 6.01], [3.487, 8.479, 15.688], [9.658, 3.0, 8.45], [9.269, 7.761, 15.778], [2.437, 2.69, 6.017], [1.846, 2.319, 12.345], [10.167, 6.987, 8.197], [7.604, 5.874, 11.083], [3.312, 3.596, 10.607], [0.744, 9.356, 14.942], [7.506, 3.908, 5.103], [1.48, 8.341, 10.431], [5.343, 10.197, 9.817], [3.308, 9.922, 7.32], [0.571, 4.258, 11.119], [5.055, 7.336, 6.158], [0.53, 9.58, 9.885], [9.065, 7.628, 9.178], [6.49, 5.81, 9.895], [4.022, 9.125, 9.814], [9.504, 9.074, 9.701], [2.073, 3.785, 11.655], [1.452, 8.335, 6.416], [1.031, 9.946, 8.417], [3.007, 7.87, 9.908], [2.444, 1.273, 10.051], [5.306, 8.948, 5.934], [2.45, 5.023, 12.654], [4.543, 6.295, 13.696], [5.923, 6.235, 5.293], [10.247, 4.506, 8.602], [1.723, 9.815, 6.995], [6.281, 4.722, 5.864], [6.855, 5.044, 7.353], [4.933, 3.802, 5.936], [8.547, 2.899, 7.272], [9.44, 5.187, 6.199], [0.447, 2.175, 7.865], [0.943, 2.064, 6.296], [4.836, 10.209, 6.893], [1.914, 0.88, 11.542], [9.599, 3.464, 11.208], [9.113, 8.469, 13.405], [9.14, 1.092, 19.418], [0.552, 6.307, 23.834], [0.547, 8.748, 23.896], [9.302, 2.36, 23.473], [2.298, 6.356, 21.875], [4.048, 6.305, 23.832], [2.299, 1.108, 21.891], [2.298, 7.602, 23.464], [4.426, 1.14, 16.549], [6.617, 5.896, 15.578], [9.298, 9.081, 22.082], [5.302, 10.375, 17.962], [5.801, 2.36, 23.473], [1.566, 4.691, 17.421], [6.964, 3.91, 18.712], [7.587, 7.603, 19.259], [7.874, 6.811, 14.388], [5.796, 6.36, 21.875], [9.008, 4.896, 18.376], [0.551, 4.943, 22.357], [2.299, 3.826, 22.076], [7.55, 8.748, 23.897], [0.55, 3.505, 23.892], [7.612, 10.338, 20.237], [9.299, 7.604, 23.466], [7.364, 5.268, 20.286], [3.736, 5.79, 16.43], [6.501, 8.358, 14.838], [7.603, 2.472, 19.931], [10.355, 7.725, 19.11], [9.144, 6.333, 19.788], [4.049, 10.195, 22.373], [0.803, 10.146, 20.178], [9.302, 6.356, 21.878], [3.6, 4.263, 17.777], [7.55, 10.196, 22.376], [5.801, 3.831, 22.078], [7.551, 1.063, 23.85], [2.3, 2.358, 23.474], [0.549, 10.195, 22.374], [9.303, 3.826, 22.074], [7.553, 4.942, 22.355], [0.553, 1.061, 23.85], [4.047, 8.747, 23.894], [0.287, 3.861, 18.691], [4.051, 1.061, 23.849], [5.254, 2.575, 18.597], [2.611, 3.312, 19.295], [5.221, 5.149, 18.806], [3.882, 3.023, 16.284], [5.8, 9.085, 22.086], [7.553, 3.505, 23.888], [5.8, 1.112, 21.891], [5.799, 7.603, 23.464], [7.077, 3.547, 16.783], [6.038, 1.0, 19.607], [0.388, 2.16, 19.87], [4.049, 4.942, 22.357], [2.298, 9.081, 22.083], [5.242, 7.788, 17.741], [9.3, 1.107, 21.892], [4.254, 7.958, 20.11], [7.548, 6.308, 23.828], [4.057, 0.159, 20.191], [2.294, 1.443, 19.807], [0.315, 5.098, 20.242], [2.727, 0.735, 17.971], [4.049, 3.504, 23.89], [8.006, 1.946, 16.18], [3.839, 9.134, 18.627], [5.834, 6.846, 19.703], [5.471, 3.978, 14.69], [6.116, 1.142, 15.509], [7.023, 10.271, 13.245], [8.852, 10.441, 15.268], [7.528, 9.077, 17.335], [7.547, 2.937, 14.156], [1.912, 8.703, 18.138], [2.614, 9.431, 14.185], [0.805, 1.106, 16.257], [9.241, 5.152, 13.956], [2.233, 7.549, 13.328], [7.18, 6.414, 12.509], [7.594, 0.921, 17.936], [9.634, 2.337, 17.752], [0.155, 6.735, 12.292], [9.788, 2.761, 15.242], [1.434, 6.908, 16.5], [5.018, 7.169, 15.726]]}, "structure_after_r2SCAN": {"cell_angstrom": [10.5, 10.5, 29.0], "elements": "O Si O Si O O Si Si O Si O Si O O O O Si O O O O Si Si O O O Si O O O O O Si O O O O Si O O O O Si O O Si Si Si O O O Si O O Si O O O O O O Si Si O O O O O Si Si Si Si O Hf O O Hf O O O Hf Hf O O O Hf O Hf O Hf O O Hf O O O O Hf O O O O O Hf Hf O O Hf Hf O O Hf Hf O Hf O O Hf O O O O O O O O Hf O Hf O Hf O O O O O O Hf O O O Hf Hf Hf Sr O Sr O Sr O O Sn Sr O O O O O Sr O Sr Sn", "tags": "001110000111110001010111100110010101011101101011111100110110000000000011112222222112121111212222121111112121222222222121111222211122121211112111111111111111111111", "positions_angstrom": [[10.264, 2.8, 5.38], [2.263, 7.018, 6.925], [2.766, 10.204, 12.345], [8.988, 3.329, 13.95], [3.482, 6.809, 11.061], [3.798, 2.827, 8.169], [10.419, 5.594, 7.42], [8.931, 3.667, 5.889], [3.517, 6.931, 5.922], [3.268, 6.384, 12.636], [4.927, 1.284, 10.056], [3.679, 2.226, 9.668], [8.339, 4.365, 11.133], [9.615, 2.624, 12.58], [2.628, 7.058, 8.505], [5.298, 7.05, 7.745], [6.586, 6.3, 8.338], [2.942, 0.468, 15.045], [7.691, 7.498, 8.403], [8.873, 6.722, 10.537], [1.378, 5.684, 6.741], [0.282, 8.825, 18.671], [9.515, 8.9, 14.708], [9.333, 2.403, 9.895], [0.499, 0.157, 11.076], [4.754, 1.205, 6.228], [3.985, 2.627, 6.565], [6.326, 9.746, 10.932], [9.799, 9.824, 17.837], [5.816, 10.239, 8.199], [1.142, 0.468, 6.01], [3.412, 8.329, 15.624], [9.658, 3.0, 8.45], [9.197, 7.579, 15.658], [2.437, 2.69, 6.017], [1.887, 2.236, 12.339], [10.167, 6.987, 8.197], [7.592, 5.79, 11.046], [3.31, 3.548, 10.591], [0.621, 9.207, 14.758], [7.506, 3.908, 5.103], [1.458, 8.312, 10.412], [5.325, 10.163, 9.804], [3.308, 9.922, 7.32], [0.559, 4.127, 11.072], [5.055, 7.336, 6.158], [0.518, 9.56, 9.88], [9.059, 7.613, 9.188], [6.48, 5.755, 9.861], [3.995, 9.111, 9.79], [9.494, 9.061, 9.693], [2.057, 3.694, 11.628], [1.452, 8.335, 6.416], [1.031, 9.946, 8.417], [2.988, 7.858, 9.908], [2.446, 1.23, 10.026], [5.306, 8.948, 5.934], [2.388, 4.959, 12.591], [4.5, 6.19, 13.603], [5.923, 6.235, 5.293], [10.247, 4.506, 8.602], [1.723, 9.815, 6.995], [6.281, 4.722, 5.864], [6.855, 5.044, 7.353], [4.933, 3.802, 5.936], [8.547, 2.899, 7.272], [9.44, 5.187, 6.199], [0.447, 2.175, 7.865], [0.943, 2.064, 6.296], [4.836, 10.209, 6.893], [1.938, 0.806, 11.524], [9.584, 3.356, 11.181], [8.993, 8.265, 13.291], [8.912, 0.774, 19.256], [0.296, 5.927, 23.618], [0.291, 8.368, 23.68], [9.046, 1.98, 23.257], [2.042, 5.976, 21.659], [3.792, 5.926, 23.616], [2.043, 0.728, 21.675], [2.042, 7.222, 23.248], [4.323, 0.949, 16.47], [6.493, 5.66, 15.472], [9.042, 8.701, 21.866], [5.12, 10.037, 17.771], [5.545, 1.98, 23.257], [1.311, 4.438, 17.207], [6.713, 3.573, 18.544], [7.34, 7.27, 19.156], [7.776, 6.609, 14.352], [5.54, 5.98, 21.659], [8.777, 4.568, 18.174], [0.295, 4.563, 22.141], [2.043, 3.446, 21.86], [7.294, 8.369, 23.681], [0.294, 3.125, 23.676], [7.376, 9.981, 20.006], [9.043, 7.224, 23.25], [7.127, 4.914, 20.074], [3.518, 5.581, 16.242], [6.412, 8.134, 14.808], [7.348, 2.13, 19.758], [10.07, 7.404, 18.836], [8.901, 5.997, 19.59], [3.793, 9.815, 22.157], [0.552, 9.795, 19.966], [9.046, 5.976, 21.662], [3.322, 4.036, 17.559], [7.294, 9.816, 22.16], [5.545, 3.451, 21.862], [7.295, 0.683, 23.634], [2.044, 1.978, 23.258], [0.293, 9.815, 22.158], [9.047, 3.446, 21.858], [7.297, 4.563, 22.139], [0.297, 0.681, 23.634], [3.791, 8.367, 23.678], [0.067, 3.551, 18.495], [3.795, 0.681, 23.633], [5.035, 2.181, 18.34], [2.352, 2.966, 19.024], [4.954, 4.797, 18.644], [3.703, 2.814, 16.103], [5.544, 8.705, 21.87], [7.297, 3.125, 23.672], [5.544, 0.732, 21.675], [5.543, 7.223, 23.248], [6.874, 3.258, 16.614], [5.803, 0.644, 19.434], [0.16, 1.837, 19.683], [3.793, 4.562, 22.141], [2.042, 8.701, 21.867], [5.093, 7.46, 17.597], [9.044, 0.727, 21.676], [3.974, 7.629, 19.878], [7.292, 5.928, 23.612], [3.816, -0.191, 19.981], [2.059, 1.107, 19.613], [0.084, 4.771, 20.032], [2.545, 0.4, 17.791], [3.793, 3.124, 23.674], [7.878, 1.684, 16.046], [3.614, 8.817, 18.388], [5.572, 6.518, 19.526], [5.387, 3.714, 14.59], [5.937, 0.944, 15.305], [6.852, 10.066, 13.254], [8.718, 10.255, 15.109], [7.392, 8.77, 17.269], [7.481, 2.749, 14.009], [1.67, 8.385, 17.926], [2.543, 9.29, 14.127], [0.683, 0.885, 16.137], [9.182, 4.98, 13.906], [2.165, 7.44, 13.254], [7.106, 6.265, 12.463], [7.384, 0.629, 17.738], [9.404, 2.022, 17.59], [0.095, 6.58, 12.281], [9.69, 2.58, 15.178], [1.199, 6.63, 16.295], [4.882, 6.931, 15.615]]}, "run_times": ["melt and quench of 2 cells with the learned potential PET-MAD, 64 runs (162 atoms): 2,131 to 4,715 s each on 4 vCPUs (AMD EPYC, Intel Xeon).", "r²SCAN relaxation, 127 runs (162 atoms): 116 to 2,075 s each on 16 vCPUs (AMD EPYC, Intel Xeon).", "HSE06 single point, 3 runs (162 atoms): 518 to 958 s each on 16 vCPUs (AMD EPYC)."]}